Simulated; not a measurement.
{"formula": "Ca2NF", "space_group": "Fd-3m", "property": "point defect", "of": {"defect": "O on F's site"}, "method": {"name": "HSE06 supercell at one k-point, with the atoms held where r²SCAN left them after a search in PBEsol, and corrected for its size", "program": "VASP 6.6.1, with our DFT code for the band gap and the permittivities, and pydefect 0.10.1 for the correction", "known_error": "Only two deep acceptors' levels were checked, which were 0.06 and 0.13 eV deeper than measured; it binds localised holes less deeply than our study in r²SCAN, by up to 2 eV in the widest gaps."}, "notes": ["Charges from +1 to −1 were calculated, in a supercell of 64 atoms whose images lie 9.9 Å apart. There, at one mean-value k-point, away from Γ, VASP relaxed eight defect structures with PBEsol, and then, with r²SCAN, the best at each charge that the defect held. A relaxation stops, often at its first step in the second functional, once it is predicted to gain under 4 meV more in the first or 8 meV in the second, and that gain is counted. One that runs out of steps may have up to 50 meV left. The size correction (after Kumagai and Oba) uses a static permittivity of 17.0.", "Only the nearest neighbours are listed, so longer bonds may be left out.", "The remaining notes are on the crystal's structure and ground state.", "The gap in r²SCAN is typically 20 to 30% too narrow, by our tests."], "caution": "Some of these results are doubtful; see the notes after them.", "values": {"host_band_gap_eV": 3.0, "stable_charges": [0, -1], "further_charges_may_be_stable": true, "transition_levels": [{"charges": "0/-1", "above_valence_band_eV": 0.62, "below_conduction_band_eV": 2.38}]}, "structure": {"origin_choice": 2, "cell": {"a": 9.93}, "sites": [["Ca", "32e", 0.2396, 0.2396, 0.2396], ["N", "16c", 0, 0, 0], ["F", "16d", 0.5, 0.5, 0.5]], "relaxed_in": "r²SCAN", "starting_structure": "a calculated one from the Open Quantum Materials Database"}, "ground_state": {"method": "r²SCAN", "program": "our DFT code", "energy_above_hull_meV_per_atom": 0, "magnetic_order": "none"}, "notes_on_the_results": {"notes": ["VASP then ran HSE06 on two of the defect's structures and on the perfect cell, with the atoms held. Those are the states that were stable in r²SCAN or might become so, and the hybrid hasn't tested any other charge. The valence-band top is the perfect cell's highest level, moved by r²SCAN's step from its k-point to the true top, and the gap of 3.0 eV is HSE06's by our DFT code.", "As the Fermi level rises through the gap, the defect's charge goes from 0 to −1. (0/−1) lies 0.62 eV above the valence-band top and 2.38 eV below the conduction-band bottom. No positive state was found to be stable in the gap (but no starting structure put a second hole into the first one's distortion).", "Counting from the valence-band top, the study from r²SCAN's energies, in the same gap, has (0/−1) at 0.88 eV. That study's energy at a charge of 0 isn't plain r²SCAN's, whose self-interaction tends to spread a carrier. The trapped hole's energy is taken from its orbital, as calculated in the same structure without that carrier.", "At a charge of −1, it has 6 Ca at 2.48 Å, where F had 6 Ca at 2.59 Å. At a charge of 0, with one unpaired electron and 68% of the atoms' spin on one N, it has 6 Ca at 2.43 to 2.51 Å, where F had 6 Ca at 2.59 Å.", "With self-interaction taken out, the study in r²SCAN traps a hole 0.88 eV from the valence-band top, at a charge of 0. Methods can differ by half an eV or more on such a carrier, even on one structure.", "HSE06 often makes so wide a gap too narrow, by a few tenths of an eV or, in the widest, by over 2 eV, so levels may lie further from one edge or both than is given, and one just inside the true gap may be missed.", "Another form of this crystal is 4 meV per atom lower, so this one may be unstable to a distortion that this supercell can't hold."]}, "run_times": {"this_property": ["Our DFT code, r²SCAN single point (16 atoms, 4×4×4 k-mesh): 9 s on 4 vCPUs (AMD EPYC).", "Our DFT code, HSE06 single point (16 atoms, 4×4×4 k-mesh): 20 s on 16 vCPUs (AMD EPYC).", "Our DFT code, r²SCAN single point with band energies (16 atoms, 4×4×4 k-mesh, bands at 4 k-points): 9 s on 4 vCPUs (AMD EPYC).", "Our DFT code, r²SCAN DFPT Γ-point phonons, permittivity and Born charges with their ground state (16 atoms, 4×4×4 k-mesh, further k-points of its own for the field's response): 19 s on 16 vCPUs (AMD EPYC).", "pydefect, finite-size charge corrections, 13 runs: 2 to 3 s each on 4 vCPUs, summing to 30 s.", "Its runs, timed or not, include those on the perfect crystal, and the semilocal search for the defect's structures."]}}